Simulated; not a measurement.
{"formula": "MgZrPt2Sb2", "space_group": "I-42d", "property": "piezoelectric response", "method": {"name": "r²SCAN, from the Berry phases and stresses of strained cells, the Born charges and the vibrations at Γ, at 0 K", "program": "dft", "known_error": "In our tests of r²SCAN on three crystals like wurtzite, d₃₃ was 2 to 20% from the measured one, and a soft crystal's coefficients, or those whose electrons' and atoms' parts largely cancel, can be much further off."}, "notes": ["The coefficients are the independent ones of one domain, in Voigt's notation, with x along a and y in the plane of a and b. e is for a held strain, and d for a free crystal. Both change sign in the inverted crystal.", "The remaining notes are on the crystal's structure and ground state.", "The ground state's two gaps alone don't show whether spin–orbit coupling has inverted the bands.", "With spin–orbit coupling a gap in r²SCAN is usually too narrow, unless the bands are inverted, so it needn't be nearer the real one than the gap without."], "caution": "Some of these results are doubtful; see the notes after them.", "values": {"largest_longitudinal_e_C_per_m2": 0.26, "largest_longitudinal_d_pC_per_N": 2.0, "largest_shear_d_pC_per_N": 4.7, "size_of_hydrostatic_d_pC_per_N": 0.0, "largest_longitudinal_g_mV_m_per_N": 9.9, "largest_thickness_coupling_k2_percent": 0.2, "largest_shear_thickness_coupling_k2_percent": 0.4, "largest_clamped_film_e31f_C_per_m2": 0.29, "largest_harvesting_figure_GPa": 0.4, "e_C_per_m2": {"e14": 0.19, "e36": 0.29}, "d_pC_per_N": {"d14": 2.9, "d36": 4.7}, "elastic_constants_GPa": {"C11": 186, "C12": 92.6, "C13": 90.0, "C33": 185, "C44": 66.1, "C66": 61.1}}, "structure": {"cell": {"a": 6.346, "c": 12.727}, "sites": [["Mg", "4a", 0, 0, 0], ["Zr", "4b", 0, 0, 0.5], ["Pt", "8d", 0.2608, 0.25, 0.125], ["Sb", "8c", 0, 0, 0.245]], "relaxed_in": "r²SCAN", "starting_structure": "a calculated one from the Open Quantum Materials Database"}, "ground_state": {"method": "r²SCAN", "program": "dft", "energy_above_hull_meV_per_atom": 0, "magnetic_order": "none"}, "notes_on_the_results": {"notes": ["The longitudinal e is largest in size along (x, y, z) = (0.58, 0.58, 0.58), at +0.26 C/m². Of that, +0.18 comes from the electrons with the atoms held, and +0.08 from the atoms' shifts, to which the vibration at 209 cm⁻¹ (57% Zr, 20% Mg and 16% Sb, by kinetic energy) gives +0.27.", "A plate's most nearly longitudinal thickness vibration has a coupling k² of up to 0.2%, with the plate's normal along (x, y, z) = (0.58, 0.58, 0.57). Along it, the static permittivity with the cell held is 23.0, and the stiffness against stretching is 208 GPa. A shear thickness vibration's k² is up to 0.4%, with the normal along (x, y, z) = (0.72, 0.00, 0.70). Its motion is along (x, y, z) = (0.00, 1.00, 0.00), with an e of 0.24 C/m² in size and a stiffness at zero field of 63.5 GPa. The static permittivity along that normal is 23.1.", "In a film that its substrate holds in the plane, the transverse coefficient e₃₁,f, which is the charge on its faces for a stretch in the plane, is up to 0.29 C/m² in size, with the film's normal along (x, y, z) = (0.44, 0.44, 0.79). With that normal, e₃₁,f is −0.29 C/m² for a stretch along (x, y, z) = (0.71, −0.71, 0.00), against −0.05 for one across that. Of the −0.29, −0.21 comes from the electrons with the atoms held, and −0.08 from the atoms' shifts, to which the vibration at 231 cm⁻¹ (94% Mg, by kinetic energy) gives −0.18. The harvesting figure e₃₁,f²/ε is up to 0.40 GPa, with the normal along (x, y, z) = (0.44, 0.44, 0.78), where the film's relative permittivity is 23.3.", "In size, the largest longitudinal d is 2.0 pC/N, along (x, y, z) = (0.58, 0.58, 0.58). The largest voltage coefficient g of a plate with electrodes on its faces, which is d over the free crystal's permittivity, both along its normal, is 9.9 mV m/N, along (x, y, z) = (0.58, 0.58, 0.57). The largest shear coefficient of any cut is 4.7 pC/N in size, with the field along c, and the shear in the plane normal to the field. The crystal isn't polar, so an equal pressure on all sides gives no polarisation.", "A run warned that its k-mesh is coarse for the Berry phase, since the states at two neighbouring points overlap by only 0.75. So e and the figures that follow from it may be off, by an amount that we haven't tested.", "Spin–orbit coupling may invert the bands, and these values, which leave it out, could then be far off.", "The remaining notes are on the crystal's structure and ground state.", "Without spin–orbit coupling, a narrow gap in r²SCAN of a compound of Sb, Te, Hg or Tl can be too wide as well as too narrow."]}, "run_times": {"this_property": ["r²SCAN DFPT Γ-point phonons, permittivity and Born charges with their ground state (12 atoms, 147 k-points, 10×10×10 k-mesh for the density and further k-points of its own for the field's response): 2.6 min on 16 vCPUs (Intel Xeon).", "r²SCAN single point with Berry-phase polarisation, 2 runs (12 atoms, 7×7×7 k-mesh): 34 to 63 s each on 4 vCPUs (Intel Xeon).", "r²SCAN single point with Berry-phase polarisation, 3 runs (12 atoms, 7×7×7 k-mesh): 14 to 39 s each on 16 vCPUs (Intel Xeon), summing to 80 s.", "Together these used 70 vCPU-minutes."]}}